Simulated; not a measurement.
{"formula": "TmPdAs", "space_group": "Pnma", "property": "barrier to an atom's migration", "of": {"atom": "As", "mechanism": "interstitial", "path": "the easiest"}, "method": {"name": "r²SCAN in a supercell, on paths from nudged elastic bands in the learned potential PET-OMat", "program": "Our DFT code, with UPET 0.3.1 and ASE 3.30 for the paths", "known_error": ""}, "notes": ["The barrier is the least energy, above the lowest form of one isolated interstitial, at which the hops that were found join into an endless path. The energy to make the interstitial, its binding to other defects, and zero-point motion are left out.", "The potential's own figures, the hops' lengths and the size corrections come from structures that the learned potential PET-OMat relaxed and DFT didn't. The potential was trained on PBE.", "Each energy has its own size correction, for the strain between the defect and its periodic copies, which the potential finds in a cell of 288 atoms.", "The limiting hop is that of DFT's path, and needn't be the one that sets the potential's own barrier.", "The search follows a limited number of forms and hops, and can miss a lower path.", "Fixed settings of the search for hops, unless a run says otherwise: BFGS relaxes the defect's forms to 0.015 eV/Å or for 150 steps, whichever comes first. Each hop is first relaxed halfway along, in up to 5 of the roomiest ways past the atoms in between. Only hops that may bear on a barrier, and a few more, get a band, by one of those ways. Another way gets one only if its middle lies below that band's top, so a lower way can be missed. A band starts with 5 to 9 images between its ends, and has springs of 1 eV/Å² and the improved tangent. FIRE moves it to 0.3 eV/Å or for 25 steps, and then, with its top image climbing and looser limits for the others, to 0.04 eV/Å or for 80 steps. A band that passes a resting place is split there. A top image that hasn't settled is then moved on its own, by BFGS. A hop is given up if its ends relax to other places, if over 0.12 eV/Å is left on its top image, or if an atom jumps over 2.2 Å between images. In a larger cell BFGS relaxes each form and saddle to 0.01 eV/Å or for 110 steps, with a saddle kept from moving along its unstable mode, or along its band if none is found. It counts as lost there if its fastest atom's distance to one of its 4 nearest neighbours changes by over 0.3 Å. Any band still running 120 minutes into the search is stopped, and so is any relaxation at 180 minutes.", "Fixed settings of the denser bands in PET-OMat: up to 12 hops that still have no saddle, and may decide the easiest path or the barrier that was asked for, get such bands from two starts, and keep the lower. Those have 7 to 35 images between their ends, whatever number the run has set, and springs of 5 eV/Å². FIRE moves them whole for up to 250 steps, and only then do their top images climb, by BFGS. They are given up 220 minutes into the search, and in this potential the search's other two limits on time are 180 minutes longer than usual.", "Fixed settings of DFT's correction of a hop: it takes up to 10 quasi-Newton steps, which start from the potential's force constants and move no atom over 0.2 Å. They end once the next is predicted to change the energy by under 0.02 eV, or 0.06 after the last that is allowed, and that change is added. A saddle whose first forces reach 0.15 eV/Å (rms) is also tested by a step off it, if any step is left.", "The remaining notes are on the crystal's structure and ground state.", "Tm is calculated as trivalent, with its 4f electrons held in the core, so their moment and levels are left out. Its PAW file is pslibrary's, regenerated with an added f projector that was set by agreement with VASP."], "caution": "Some of these results are doubtful; see the notes after them.", "values": {"barrier_eV": 1.12, "path_crosses_the_crystal": "in the bc plane", "hops_calculated_in_DFT": [{"between": "form A and form A", "atoms_move_in_step": false, "atoms_move_by_Å": [3.35, 1.42, 0.9], "saddle_above_the_lowest_form_eV": 1.12}, {"between": "form B and form B", "atoms_move_by_Å": [2.58, 1.5, 0.88], "saddle_above_the_lowest_form_eV": 1.14}, {"between": "form A and form A", "atoms_move_by_Å": [2.43, 0.9, 0.9], "saddle_above_the_lowest_form_eV": 1.14}, {"between": "form A and form B", "atoms_move_by_Å": [2.49, 1.42, 0.88], "saddle_above_the_lowest_form_eV": 1.24}], "neighbours_of_the_atom_that_moves_farthest": {"at_the_limiting_saddle": "1 Pd at 2.30 Å, 1 As at 2.40 Å and 3 Tm at 2.51 to 2.88 Å", "nearest_other_atom_there": "As at 2.88 Å", "nearest_Pd_there_had_they_not_moved": "1.49 Å"}, "size_correction_in_the_barrier_eV": -0.05, "by_the_learned_potential_alone": {"barrier_eV": 1.0, "energies_along_the_limiting_hop_without_size_correction_eV": [0.0, 0.67, 0.7, 1.16, 1.02, 0.68, 0.59, 0.44, 0.0], "limiting_hop_bows_by_Å": 1.3}}, "structure": {"cell": {"a": 6.972, "b": 4.054, "c": 7.869}, "sites": [["Tm", "4c", 0.035, 0.25, 0.1924], ["Pd", "4c", 0.1399, 0.25, 0.5634], ["As", "4c", 0.2426, 0.25, 0.8791]], "relaxed_in": "r²SCAN", "starting_structure": "a calculated one from the Materials Project"}, "ground_state": {"method": "r²SCAN", "program": "our DFT code", "energy_above_hull_meV_per_atom": 8, "magnetic_order_without_4f_moments": "none"}, "notes_on_the_results": {"notes": ["The supercell has 48 atoms and repeats every 10.5 Å, with the crystal's lattice held. The interstitial is neutral, since the crystal comes out as a metal. If the real one has a gap, its interstitial may be charged, and have another barrier.", "As the potential relaxes it, without DFT, the interstitial can rest in several forms. Form A is a pair of As atoms 2.31 Å apart, in place of one on a site of As. Form B, which is 0.50 eV higher, is a pair of As atoms 2.36 Å apart, in place of one on a site of As.", "On the potential's interstitial and saddle, r²SCAN found forces of 0.13 eV/Å (rms). Relaxing them in r²SCAN moved atoms by up to 0.25 Å. That took 1 step for the interstitial and 2 steps for the saddle.", "Of 15 candidate hops, the potential has a finished band for 11. The search dropped 2 of the 15 beforehand, for lying over about 5 eV halfway or for sliding to another resting place. With no correction for the cell's size, it has the limiting hop's top at 1.16 eV. The lowest hop that this calculation left to the potential is one from form A to form B, in which 2 atoms move together, by 1.46 and 0.97 Å, with its top at 0.65 eV. Those with no finished band include one from form A to form B, in which 3 atoms move, by 3.71, 1.50 and 1.42 Å, whose roughly relaxed middle lies at 1.41 eV.", "Joining hops into one network in all three directions takes 1.14 eV, by a calculation that rests partly on structures which only the potential relaxed.", "To the potential this lattice is squeezed, with a mean pressure of 2.4 GPa, which can shift its own values.", "In the supercell the potential has 1.11 eV for the saddle that limits its own easiest path, and on the same structures, with no atom moved, a second potential, MACE-MPA-0, has 0.76 eV.", "The remaining notes are on the crystal's structure and ground state.", "Learned potentials relaxed some other structures of this formula and put them higher, and DFT didn't calculate them, so one may still be lower.", "The ground state's bands, in r²SCAN, touch or overlap only slightly, and that functional can close a real gap."]}, "run_times": {"this_property": ["The learned potential PET-OMat, relaxations and nudged elastic bands for an interstitial's hops, then single points of the smaller cell in MACE-MPA-0 (49 atoms, at least 11 paths, minima and saddles relaxed again with 289 atoms): 13 min on 16 vCPUs (AMD EPYC).", "The learned potential PET-OMat, finite-difference Hessian to precondition DFT's steps, 5 runs (49 atoms): 24 to 32 s each on 4 vCPUs, summing to 2.3 min.", "Our DFT code, r²SCAN single point, 12 runs (49 atoms, 4×4×4 k-mesh): 96 s to 4.6 min each on 16 vCPUs (Intel Xeon), summing to 39 min.", "Together these used 14 vCPU-hours."]}}